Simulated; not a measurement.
{"formula": "Cs3AsS4", "space_group": "Pnma", "property": "point defect", "of": {"defect": "Ba on Cs's site", "site": ["Cs", "8d", 0.0373, 0.5391, 0.2956]}, "method": {"name": "HSE06 supercell at one k-point, with the atoms held where r²SCAN+rVV10 left them after a search in PBEsol, and corrected for its size", "program": "VASP 6.6.1, with our DFT code for the band gap and the permittivities, and pydefect 0.10.1 for the correction"}, "notes": ["Charges from +1 to −3 were calculated, in a supercell of 64 atoms whose images lie 13.7 Å apart. There, at one mean-value k-point, away from Γ, VASP relaxed 22 defect structures with PBEsol, and then, with r²SCAN+rVV10, the best at each charge that the defect held. A relaxation stops, often at its first step in the second functional, once it is predicted to gain under 4 meV more in the first or 8 meV in the second, and that gain is counted. One that runs out of steps may have up to 50 meV left. The size correction (after Kumagai and Oba) uses a static permittivity of 6.5 to 8.5 by axis. Of two sites it is on the one that is lowest at a charge of +1, by 0.69 eV in PBEsol. Its other charges were started only there, and on another site its levels may differ.", "This Ba has its usual valence at a charge of +1, so at −1 the last electrons may be trapped on the host's atoms beside it. Only the nearest neighbours are listed, so longer bonds may be left out.", "The remaining notes are on the crystal's structure and ground state.", "The gap in r²SCAN+rVV10 is typically 20 to 30% too narrow, by our tests."], "caution": "Some of these results are doubtful; see the notes after them.", "structure": {"cell": {"a": 9.691, "b": 11.579, "c": 9.68}, "sites": [["Cs", "4c", 0.1577, 0.25, 0.0938], ["Cs", "8d", 0.0373, 0.5391, 0.2956], ["As", "4c", 0.2255, 0.25, 0.522], ["S", "4c", 0.018, 0.25, 0.4343], ["S", "4c", 0.2129, 0.25, 0.746], ["S", "8d", 0.1682, 0.5948, 0.9551]], "relaxed_in": "r²SCAN+rVV10", "starting_structure": "a calculated one from the Alexandria database"}, "values": {"host_band_gap_eV": 3.47, "stable_charges": null, "transition_levels": [{"charges": "+1/-1", "above_valence_band_eV": null, "below_conduction_band_eV": null}]}, "ground_state": {"method": "r²SCAN+rVV10", "program": "our DFT code", "energy_above_hull_meV_per_atom": 0, "magnetic_order": "none"}, "notes_on_the_results": {"notes": ["VASP then ran HSE06 on five of the defect's structures and on the perfect cell, with the atoms held. Those are the states that were stable in r²SCAN or might become so, and the hybrid hasn't tested any other charge. The valence-band top is the perfect cell's highest level, moved by r²SCAN's step from its k-point to the true top, and the gap of 3.5 eV is HSE06's by our DFT code.", "The study in r²SCAN has these doubts. At a charge of −1, but for the move of the conduction-band bottom to HSE06's, electrons are bound hardly more deeply than in the perfect crystal, if at all, and may lie on the host. So that charge isn't counted. At a charge of −3, but for the move of the conduction-band bottom to HSE06's, electrons are bound hardly more deeply than in the perfect crystal, if at all, and may lie on the host. So that charge isn't counted. Whether a charge more negative than +1 is stable isn't known, since that turns on an energy that this method can't give. The hybrid ran only on its structures, so a level beside a charge of −1 and −3 isn't settled here either.", "As the Fermi level rises through the gap, the defect's charge seems to go from +1 to −1. (+1/−1) isn't settled, and came out 2.70 eV above the valence-band top and 0.77 eV below the conduction-band bottom. It takes more than one electron at once (negative U), and there the charge 0 lies 0.18 eV higher.", "Counting from the valence-band top, the study from r²SCAN+rVV10's energies, in the same gap, has (+1/−1) at 2.58 eV; (−1/−3) at 3.38 eV. Not all of that study's levels are settled.", "At a charge of +1, it has 7 S at 3.24 to 3.45 Å and 1 As at 3.78 Å, where Cs had 7 S at 3.47 to 3.62 Å, 1 As at 3.95 Å and 2 Cs at 4.05 to 4.12 Å (of which 2 Cs are now 4.26 to 4.43 Å away). At a charge of −1, it has 7 S at 3.01 to 3.41 Å and 1 As at 3.80 Å, where Cs had 7 S at 3.47 to 3.62 Å, 1 As at 3.95 Å and 2 Cs at 4.05 to 4.12 Å (of which 2 Cs are now 4.34 Å away), and 2 S atoms have moved 0.9 to 1.0 Å off their sites, and two S have formed a bond of 2.18 Å.", "At a charge of −1, HSE06 leaves a force of 0.8 eV/Å, net of any in the perfect cell, on an atom, so that state might gain up to some tenths of an eV by relaxing.", "HSE06 often makes so wide a gap too narrow, by a few tenths of an eV or, in the widest, by over 2 eV, so levels may lie further from one edge or both than is given, and one just inside the true gap may be missed."], "on_the_method": {"known_error": "Twenty donors' levels were 0.13 eV from measured ones on average, but the eight deeper than 0.1 eV were 0.3 off and the worst 1.2."}}, "run_times": {"this_property": ["Our DFT code, r²SCAN single point (32 atoms, 8 k-points): 21 s on 4 vCPUs (Intel Xeon).", "Our DFT code, r²SCAN single point (32 atoms, 36 k-points): 8 s on 16 vCPUs (AMD EPYC).", "Our DFT code, r²SCAN single point with band energies, 3 runs (32 atoms): from 9 s (3×3×3 k-mesh, bands at 4 k-points) to 41 s (8 k-points, bands at 46 k-points) on 16 vCPUs, summing to 64 s.", "Our DFT code, HSE06 single point (32 atoms, 4 k-points): 92 s on 32 vCPUs (Intel Xeon).", "Our DFT code, r²SCAN DFPT Γ-point phonons, permittivity and Born charges with their ground state (32 atoms, 3×3×3 k-mesh, further k-points of its own for the field's response): 3.9 min on 16 vCPUs (Intel Xeon).", "pydefect, finite-size charge corrections, 27 runs: 2 to 3 s each on 4 vCPUs, summing to 70 s.", "Its runs, timed or not, include those on the perfect crystal, and the semilocal search for the defect's structures."]}}